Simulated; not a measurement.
{"formula": "CsNi(SeO4)2", "space_group": "R-3", "property": "band gap", "method": {"name": "HSE06, without phonons or spin–orbit coupling", "program": "dft", "known_error": "In our tests on 44 magnetic insulators of 3d metals, HSE06 missed the measured gap, mostly an edge of absorption, by 0.7 eV on average, and was usually too wide."}, "notes": ["Whether the gap is direct is judged in the zone of the magnetic cell, which is twice as large as the crystal's primitive cell and folds its bands.", "The remaining notes are on the crystal's structure and ground state.", "r²SCAN+U can choose the wrong magnetic order, or give one to a crystal that really has none."], "caution": "The crystal's structure or ground state is in some doubt; see the notes after the results.", "values": {"band_gap_eV": 2.26, "gap_type": "indirect", "least_direct_gap_eV": 2.31, "sizes_of_the_largest_moments_within_atomic_spheres_μB": {"Ni": 0.95}}, "structure": {"cell": {"a": 4.912, "c": 27.463}, "sites": [["Cs", "3a", 0, 0, 0], ["Ni", "3b", 0, 0, 0.5], ["Se", "6c", 0, 0, 0.2272], ["O", "6c", 0, 0, 0.2862], ["O", "18f", 0.0013, 0.3577, 0.1243]], "relaxed_in": "r²SCAN+U (U = 2.4 eV on Ni)", "starting_structure": "a calculated one from the Alexandria database"}, "ground_state": {"method": "r²SCAN+U", "program": "dft", "energy_above_hull_meV_per_atom": 57, "band_gap_eV": 0.81, "magnetic_order": "antiferromagnetic", "kind_of_order_is_decided_in_this_method": false}, "notes_on_the_results": {"notes": ["The remaining notes are on the crystal's structure and ground state.", "The magnetic order is undecided, since the lowest states are too close to rank with confidence.", "A distortion to a lower symmetry strains the crystal by up to 2.5% and shifts atoms by up to 0.10 Å, which is averaged out in the structure that is given."]}, "run_times": {"this_property": ["HSE06 single point with band energies (24 atoms, 30 k-points, bands at 8 k-points, spin-polarised): 1.9 min on 16 vCPUs (Intel Xeon)."]}}